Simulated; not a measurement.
{"formula": "Y6SnSb5", "space_group": "C2/m", "property": "Mössbauer parameters", "of": {"nucleus": "121Sb"}, "method": {"name": "r²SCAN+rVV10", "program": "dft", "known_error": "In our tests its isomer shifts missed 16 measured ones by 0.5 mm/s on average, and its quadrupole couplings missed 83 measured ones of various elements, three of them Sb's, by 10% in the median."}, "notes": ["The parameters are for atoms at rest. Velocities are for the γ ray of 37.13 keV. The coupling is eQVzz, for the ground level's tabulated quadrupole moment Q of −543 mb (Stone, IAEA, INDC(NDS)-0833, 2021). A site's number counts its element's sites in the structure's order.", "The isomer shift is against InSb, from the density at the nucleus by a straight line that is fitted to the measured shifts of 16 sites. In our tests that line put InSb itself at +0.47 mm/s, and not at zero. How well it ranks similar crystals hasn't been tested.", "Spin–orbit coupling is left out, which can move the gradients at and beside Sn and Sb. In our tests it moved some heavy elements' by next to nothing, and Bi's in Bi₂Se₃ by over half."], "caution": "Some of these results are doubtful; see the notes after them.", "structure": {"cell": {"a": 7.574, "b": 13.128, "c": 7.573, "beta": 109.47}, "sites": [["Y", "4i", 0.25, 0, 0.7499], ["Y", "8j", 0.2502, 0.3333, 0.7507], ["Sn", "2a", 0, 0, 0], ["Sb", "2d", 0, 0.5, 0.5], ["Sb", "4g", 0, 0.3335, 0], ["Sb", "4h", 0, 0.1672, 0.5]], "relaxed_in": "r²SCAN+rVV10", "starting_structure": "a calculated one from the Alexandria database"}, "values": {"sites": {"Sb1": {"isomer_shift_mm_per_s": 1.33, "quadrupole_coupling_mm_per_s": -0.66, "Vzz_1e21_V_per_m2": 1.51, "asymmetry": 0.48, "Vzz_axis": "at 46° to its shortest bond (to Y)"}, "Sb2": {"isomer_shift_mm_per_s": 1.33, "quadrupole_coupling_mm_per_s": 0.36, "Vzz_1e21_V_per_m2": -0.83, "asymmetry": 0.22, "Vzz_axis": "at 54° to its shortest bond (to Y)"}, "Sb3": {"isomer_shift_mm_per_s": 1.34, "quadrupole_coupling_mm_per_s": 0.31, "Vzz_1e21_V_per_m2": -0.71, "asymmetry": 0.65, "Vzz_axis": "at 45° to its shortest bond (to Y)"}}, "mean_isomer_shift_mm_per_s": 1.33}, "ground_state": {"method": "r²SCAN+rVV10", "program": "dft", "energy_above_hull_meV_per_atom": 47, "magnetic_order": "none"}, "notes_on_the_results": {"notes": ["At Sb1, a coarser mesh of k-points changes the quadrupole coupling by 0.05 mm/s.", "At Sb2, a coarser mesh of k-points changes the quadrupole coupling by 0.06 mm/s.", "At Sb3, a coarser mesh of k-points changes the quadrupole coupling by 0.06 mm/s.", "By Löwdin's projections, Sb1's valence shell holds 1.54 s and 3.97 p electrons, of which the p orbital along the axis of Vzz holds 1.31 electrons, and the two across it 1.33 each on average; Sb2's valence shell holds 1.53 s and 3.97 p electrons, of which the p orbital along the axis of Vzz holds 1.33 electrons, and the two across it 1.32 each on average; Sb3's valence shell holds 1.54 s and 3.97 p electrons, of which the p orbital along the axis of Vzz holds 1.33 electrons, and the two across it 1.32 each on average. These counts move charge from anions to cations, so they compare only between sites with like neighbours, and to about 0.03 electron. In our tests an imbalance of under 0.2 electron followed the gradient poorly. In a few test crystals an s electron was worth about −19 mm/s of shift, and a p electron +1."]}, "run_times": {"this_property": ["r²SCAN+rVV10 single point with electric field gradients, 2 runs (12 atoms): 20 s (294 k-points) and 27 s (576 k-points) on 16 vCPUs (AMD EPYC).", "r²SCAN+rVV10 single point (12 atoms, 294 k-points): 32 s on 16 vCPUs (Intel Xeon).", "Together these used 21 vCPU-minutes."]}}